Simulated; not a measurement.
{"formula": "KNaAgPS4", "space_group": "I-4", "property": "relaxed structure and formation energy", "method": {"name": "r²SCAN", "program": "dft", "known_error": "On compounds other than oxides and halides in our tests, it missed measured formation enthalpies by 0.06 eV per atom and volumes by 1.6% on average. Its competing phases and elements may have used any of our builds. Put on one zero, their energies agreed within 0.13 meV per atom in nine of ten, but about one magnetic run in fifty ended in another state."}, "notes": ["A learned potential took the relaxation's first steps, and DFT finished it. No distortion of lower symmetry was looked for, except any that an order of spins or orbitals brings, so the crystal may be unstable against one.", "The hull is built from a list of measured and predicted phases of these elements, in the same method. Most of those were relaxed by a learned potential and then loosely by DFT, which in a few left the potential's cell as it was.", "In our tests the cohesive energies of 22 transition metals missed by 0.4 eV per atom on average, and a compound carries its elements' errors in proportion.", "Our list of phases has no other structure of this formula, so none was compared.", "r²SCAN puts Cu's and Ag's filled d levels too high, so such a compound's gap is typically 0.6 to 1.1 eV too narrow, and can close."], "structure": {"cell": {"a": 6.842, "c": 8.102}, "sites": [["K", "2a", 0, 0, 0], ["Na", "2c", 0, 0.5, 0.25], ["Ag", "2d", 0, 0.5, 0.75], ["P", "2b", 0, 0, 0.5], ["S", "8g", 0.1648, 0.1878, 0.6409]], "relaxed_in": "r²SCAN", "before_relaxation": {"source": "a calculated one from the Open Quantum Materials Database", "space_group": "I-4", "cell": {"a": 6.822, "c": 8.27}, "sites": [["K", "2a", 0, 0, 0], ["Na", "2c", 0, 0.5, 0.25], ["Ag", "2d", 0, 0.5, 0.75], ["P", "2b", 0, 0, 0.5], ["S", "8g", 0.1659, 0.1891, 0.6386]]}}, "values": {"formation_energy_eV_per_atom": -0.851, "energy_above_hull_meV_per_atom": 0, "cohesive_energy_eV_per_atom": 3.35, "band_gap_eV": 2.48, "gap_is_direct": true, "least_direct_gap_eV": 2.48, "density_g_per_cm3": 2.88, "volume_Å3_per_atom": 23.7, "magnetic_order": "none", "dimensions_of_bonding": 3, "is_polar": false, "nearest_neighbours_Å": {"P–S": 2.06, "Ag–S": 2.57, "Na–S": 2.77, "K–S": 3.34}, "neighbours": {"K": "8 S (4 at 3.34 and 4 at 3.37 Å) [KS₈ triangular dodecahedron]", "Na": "4 S at 2.77 Å [NaS₄, with angles of 96 and 143°]", "Ag": "4 S at 2.57 Å [AgS₄, with angles of 97 and 140°]", "P": "4 S at 2.06 Å", "S": "1 P at 2.06 Å, 1 Ag at 2.57 Å, 1 Na at 2.77 Å and 2 K at 3.34 and 3.37 Å"}, "shortest_distances_of_other_pairs_Å": {"K–Na": 3.98, "K–Ag": 3.98}, "lowest_mixture_of_other_formulas": [{"formula": "KAg2PS4", "space_group": "I-42m", "share_of_atoms": 0.5, "formation_energy_eV_per_atom": -0.598, "structure_is_from": "the Materials Project"}, {"formula": "Na3PS4", "space_group": "P-42_1c", "share_of_atoms": 0.333, "formation_energy_eV_per_atom": -1.055, "structure_is_from": "the Materials Project"}, {"formula": "K3PS4", "space_group": "Pnma", "share_of_atoms": 0.167, "formation_energy_eV_per_atom": -1.186, "structure_is_from": "the Materials Project"}], "energy_above_that_mixture_meV_per_atom": -2}, "notes_on_the_results": {"notes": ["Through its 4 S, Na shares corners with 4 Ag and 4 P. Through its 4 S, Ag shares corners with 4 Na and 4 P. Through its 4 S, P shares corners with 4 Na and 4 Ag. That count leaves out K.", "The formation energy is relative to bcc K, bcc Na, fcc Ag, black P (measured enthalpies usually start from red P or else from white P, which lies higher) and orthorhombic S₈.", "No moments survive from a start with parallel spins.", "The band gap is direct, at the zone-boundary point k = (0, 0, 1). Here k is in the reciprocal axes of the conventional cell."]}, "run_times": {"relaxation_and_ground_state": ["The learned potential PET-MAD, first guess at the structure, which DFT may not use (8 atoms): 11 s on 4 vCPUs (Intel Xeon).", "r²SCAN single point, 2 runs (8 atoms): 9 s (4×4×4 k-mesh, spin-polarised) and 10 s (192 k-points) on 4 vCPUs (AMD EPYC).", "r²SCAN relaxation (8 atoms, 4×4×4 k-mesh, 4 steps): 11 s on 4 vCPUs (AMD EPYC).", "r²SCAN single point with band energies, 2 runs (8 atoms, 4×4×4 k-mesh): 4 s (bands at 3 k-points) and 14 s (bands at 54 k-points) on 4 vCPUs (AMD EPYC).", "Together these used 3.9 vCPU-minutes."]}}